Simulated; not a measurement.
{"formula": "C11H8N2OPbS", "space_group": "P-1", "property": "orbital make-up of the electronic states", "method": {"name": "r²SCAN+rVV10, with Löwdin's projections of the states", "program": "our DFT code", "known_error": "In our tests on 61 crystals, our DFT code and VASP agreed within 0.05 eV on a centre and 1 point on a share nine times in ten, but another choice of orbitals often changes a share by 10 to 60% of itself, and typically moves a centre by 0.1 eV, or by 0.3 for an early metal's d and 0.7 for a metal's p."}, "notes": ["Our DFT code projects the states on free atoms' orbitals, made orthogonal by Löwdin's method, and our own script averages over energy, so counts and shares are approximate.", "A shell's centre is the mean energy of the middle 80% of its filled states, over all its element's atoms, and its marks are the means around their 10% and 90% points. Its count includes its share of the bonds, so a formally empty shell has one too.", "Energies are from the valence-band top, and states are counted down to −12 eV, or −17 for Pb 6s. A shell may have gaps between its marks, so its centre is a mean and needn't be a level. Weight in a distant band can pull a mark far out, and the centre too.", "The shares of the highest filled and the lowest empty state are means over any states that are degenerate with them. Those within 0.3 eV can differ, since a flatter band nearby can outweigh that state.", "The rest of the states lies in shells that aren't named, such as most elements' outer s, or in no orbital, as between the atoms.", "These states are calculated without spin–orbit coupling, which would split Pb 6p.", "The remaining notes are on the crystal's structure and ground state.", "In a crystal of molecules, the gap in r²SCAN+rVV10 was typically 35 to 45% narrower than by G₀W₀ in our tests."], "caution": "Some of these results are doubtful; see the notes after them.", "structure": {"cell": {"a": 7.789, "b": 8.309, "c": 8.972, "alpha": 79.71, "beta": 70.4, "gamma": 84.37}, "sites": [["N", "2i", 0.0837, 0.4898, 0.1978], ["N", "2i", 0.2378, 0.8447, 0.117], ["H", "2i", 0.0581, 0.8419, 0.7805], ["H", "2i", 0.0737, 0.2517, 0.6332], ["H", "2i", 0.0913, 0.8074, 0.4391], ["H", "2i", 0.1006, 0.0602, 0.5661], ["H", "2i", 0.1181, 0.2857, 0.9457], ["H", "2i", 0.3073, 0.1984, 0.3459], ["H", "2i", 0.3718, 0.2542, 0.6838], ["H", "2i", 0.3761, 0.9177, 0.4673], ["Pb", "2i", 0.3647, 0.572, 0.2098], ["C", "2i", 0.0012, 0.147, 0.6294], ["C", "2i", 0.0553, 0.0919, 0.1445], ["C", "2i", 0.0689, 0.5412, 0.7272], ["C", "2i", 0.1017, 0.9313, 0.2051], ["C", "2i", 0.1523, 0.1617, -0.0074], ["C", "2i", 0.2973, 0.0714, 0.8966], ["C", "2i", 0.3349, 0.9098, 0.9658], ["C", "2i", 0.404, 0.1326, 0.7384], ["C", "2i", 0.4188, 0.1243, 0.2782], ["C", "2i", 0.457, 0.9649, 0.3456], ["C", "2i", 0.4789, 0.8095, 0.876], ["O", "2i", 0.4899, 0.3411, 0.0581], ["S", "2i", 0.2792, 0.5846, 0.6287]], "relaxed_in": "r²SCAN+rVV10", "starting_structure": "a measured one from the Crystallography Open Database"}, "values": {"filled_shells": {"N 2p": {"electrons_per_atom": 3.6, "centre_eV": -4.23, "lower_mark_eV": -8.8, "upper_mark_eV": -1.1}, "H 1s": {"electrons_per_atom": 0.7, "centre_eV": -6.0, "lower_mark_eV": -10.1, "upper_mark_eV": -3.8}, "Pb 6s": {"electrons_per_atom": 1.9, "centre_eV": -6.29, "lower_mark_eV": -9.1, "upper_mark_eV": -1.7}, "Pb 6p": {"electrons_per_atom": 1.1, "centre_eV": -3.75, "lower_mark_eV": -7.1, "upper_mark_eV": -1.3}, "C 2p": {"electrons_per_atom": 2.7, "centre_eV": -5.25, "lower_mark_eV": -9.5, "upper_mark_eV": -1.6}, "O 2p": {"electrons_per_atom": 4.7, "centre_eV": -4.2, "lower_mark_eV": -8.3, "upper_mark_eV": -1.1}, "S 3p": {"electrons_per_atom": 4.3, "centre_eV": -2.39, "lower_mark_eV": -6.3, "upper_mark_eV": -0.8}}, "shares_within_0.3_eV_of_the_valence_band_top_percent": {"C 2p": 66, "O 2p": 18, "N 2p": 6, "S 3p": 4, "Pb 6s": 2, "Pb 6p": 1, "the rest": 2}, "shares_within_0.3_eV_of_the_conduction_band_bottom_percent": {"C 2p": 69, "N 2p": 17, "Pb 6p": 5, "O 2p": 3, "H 1s": 2, "the rest": 4}, "shares_of_the_highest_filled_state_percent": {"C 2p": 70, "O 2p": 19, "N 2p": 5, "S 3p": 3, "H 1s": 1, "the rest": 1}, "shares_of_the_lowest_empty_state_percent": {"C 2p": 67, "N 2p": 15, "Pb 6p": 8, "O 2p": 3, "H 1s": 2, "the rest": 5}}, "ground_state": {"method": "r²SCAN+rVV10", "program": "our DFT code", "energy_above_hull_meV_per_atom": 209, "magnetic_order": "none"}, "notes_on_the_results": {"notes": ["What a shell has below the lowest energy that is counted, as in the 2s bands of N, O and F, is left out, so its count can be short. That limit may run through a band here, so the marks and centres of H 1s may depend on it."]}, "run_times": {"this_property": ["Our DFT code, r²SCAN+rVV10 single point with density of states (48 atoms, 36 k-points, 392-point k-mesh for the density of states): 2.0 min on 16 vCPUs (AMD EPYC)."]}}